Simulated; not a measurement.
{"formula": "Y5Rh4Pt", "space_group": "P4/mmm", "property": "plasma frequency and Fermi velocity", "method": {"name": "r²SCAN", "program": "The DFT code and BoltzTraP2 26.3.1", "known_error": "In our tests on 28 metals, its plasma frequencies missed the measured ones by 13% in the median and were mostly too high, most of all in the magnets Fe and FeSn, at 1.7 and 2.6 times the measured."}, "notes": ["BoltzTraP2 interpolated the bands from 1740 irreducible k-points. The sums over the Fermi surface are at 300 K, without spin–orbit coupling. The plasma frequency is Drude's, unscreened. All electrons are taken to have one mean free path λ, which isn't calculated. Correlations that make electrons heavier are left out."], "structure": {"cell": {"a": 3.421, "c": 17.235}, "sites": [["Y", "1a", 0, 0, 0], ["Y", "2g", 0, 0, 0.199], ["Y", "2g", 0, 0, 0.3979], ["Rh", "2h", 0.5, 0.5, 0.0997], ["Rh", "2h", 0.5, 0.5, 0.299], ["Pt", "1d", 0.5, 0.5, 0.5]], "relaxed_in": "r²SCAN", "starting_structure": "a calculated one from the Alexandria database"}, "values": {"plasma_frequency_eV": 4.44, "rms_fermi_velocity_1e5_m_per_s": 5.62, "resistivity_times_mean_free_path_1e-16_ohm_m2": 15.8, "lowest_plasma_frequency_eV": 3.89, "highest_plasma_frequency_eV": 5.38, "resistivity_times_mean_free_path_along_best_axis_1e-16_ohm_m2": 12.4, "resistivity_times_mean_free_path_along_worst_axis_1e-16_ohm_m2": 18.3}, "ground_state": {"method": "r²SCAN", "program": "dft", "energy_above_hull_meV_per_atom": 17, "magnetic_order": "none"}, "notes_on_the_results": {"notes": ["The plasma frequency is 3.89 eV in the ab plane and 5.38 along c, with a root mean square of 4.44. On their own k-mesh, these sums have 0.48 states per eV and atom at the Fermi level.", "The resistivity times λ is 18.3 × 10⁻¹⁶ Ω m² in the ab plane and 12.4 along c, with a harmonic mean of 15.8."]}, "run_times": {"this_property": ["r²SCAN single point with band energies (10 atoms, 256 k-points, bands at 56 k-points): 19 s on 4 vCPUs (AMD EPYC).", "r²SCAN single point with band energies, 9 runs (10 atoms, 256 k-points): from 9 s (bands at 126 k-points) to 26 s (bands at 870 k-points) on 16 vCPUs (AMD EPYC), summing to 2.5 min.", "BoltzTraP2, band interpolation and Boltzmann transport, 5 runs (10 atoms): from 8 s (9 bands, 275 irreducible k-points) to 31 s (11 bands, 1,740 irreducible k-points) on 4 vCPUs (AMD EPYC), summing to 67 s.", "Together these used 45 vCPU-minutes."]}}